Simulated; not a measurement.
{"formula": "YIrPdSi2", "space_group": "I-4m2", "property": "Bader charges", "method": {"name": "r²SCAN, with Bader's analysis of the density", "program": "our DFT code", "known_error": "In our tests on over 100 crystals, our DFT code's and VASP's mean charges of an element differed by 0.01 e in the median, and by about 0.3 e at most, in perchlorates, where our DFT code's match a calculation with all the electrons."}, "notes": ["A Bader charge is not an oxidation state: in a salt it's usually smaller, and in an alloy it also counts how the atoms share the space.", "Our own script averages the atoms' charges, and gives any maximum of the density on a bond between two like atoms of a non-metal or metalloid to those atoms.", "Electrons between the atoms, as in an electride, count as an atom's unless the density has a maximum there.", "The values leave out spin–orbit coupling."], "structure": {"cell": {"a": 4.08, "c": 9.979}, "sites": [["Y", "2a", 0, 0, 0], ["Ir", "2c", 0, 0.5, 0.25], ["Pd", "2d", 0, 0.5, 0.75], ["Si", "4e", 0, 0, 0.3814]], "relaxed_in": "r²SCAN", "starting_structure": "a calculated one from the Open Quantum Materials Database"}, "values": {"mean_charges_e": {"Y": 1.78, "Ir": -1.6, "Pd": -0.79, "Si": 0.31}, "mean_basin_volumes_Å3": {"Y": 14.7, "Ir": 22.4, "Pd": 17.9, "Si": 14.0}}, "ground_state": {"method": "r²SCAN", "program": "our DFT code", "energy_above_hull_meV_per_atom": 59, "magnetic_order": "none"}, "run_times": {"this_property": ["Our DFT code, r²SCAN single point with Bader charges (5 atoms, 1,125 k-points): 24 s on 4 vCPUs (AMD EPYC)."]}}